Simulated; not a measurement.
{"property": "adsorption energy", "adsorbate": "B2H6", "adsorbate_name": "diborane", "adsorbate_formula": "H6B2", "surface": "bare TiN(100)", "series": ["Adsorption of B2H6 on the metals, nitrides and oxides that meet in selective deposition, changing the surface"], "definition": "The energy of the slab with one adsorbate, less those of the relaxed clean slab and the free adsorbate, so that a negative one means binding. It has no zero-point, thermal or spin–orbit term.", "method": "Plane-wave PAW DFT, with a dipole correction and Gaussian smearing of 0.2 eV, extrapolated to none. r²SCAN+rVV10 relaxed the slabs at a cutoff of 570 eV with a shifted 2×2 mesh, and their energies are single points with a Γ-centred 3×3 mesh. rev-vdW-DF2 and vdW-DF2 each relaxed the lowest structure and its references again, with no search of its own (so a looser form may be lower in it) and with the slab scaled to its own lattice, at 510 eV (570 for vdW-DF2). The free adsorbate is in a box, at Γ with 0.01 eV of smearing. The DFT code's cutoffs are the middle of a smooth edge, and its single points have its search for lower electronic states. The slab's runs have no spin.", "slab": "The slab was cut from the bulk crystal, with 4 atomic layers. The lowest 2 are held at the bulk's places. Its cell has 52 Ti and 52 N, and one adsorbate on one side, which is 0.86 per nm².", "search": "The learned potential PET-MAD with D3 and another learned potential proposed poses from 240 starts and 48 further moves. DFT took a few steps in 10 trials, and went on to relax 4. The search was for the whole molecule, and didn't look for its reactions, whose products may lie much lower. Starts were put in contact, so a barrier may lie between the gas and a structure here.", "known_errors": "Against 5 measured energies of small molecules on RuO₂, IrO₂ and TiN, r²SCAN+rVV10 failed our check. It missed them by 0.47 eV on average (41% of their mean), mostly binding too strongly. The other methods' errors in the energies were 31% in rev-vdW-DF2, 17% in vdW-DF2 and 36% in RPBE. None of those adsorbates had B. Against the RPA on its own structures, on Cu, Ru, Mo and TiN, r²SCAN+rVV10 bound molecules more strongly by 0.42 eV on average (44%, in 38 cases), and atoms and radicals by 0.45 eV (12%, in 17). rev-vdW-DF2 did so by 21% and 13%. In 70 random cases, two searches that were at least as thorough as this one differed by over 0.05 eV in five (by up to 1.2 eV, or about 50%), and in a sixth only one of them found a minimum with the molecule whole. So a lower structure is missed in a few per cent or more. In 25 cases, 1.3 to 2 times the area moved the energy by 0.02 eV on average (1%), and 0.19 at most. On ten metallic faces two more held layers moved CO's and O's energies by 0.06 eV on average (2%), and by 0.13 at most. ", "adsorption_energy_eV": {"r²SCAN+rVV10": -0.53, "rev-vdW-DF2": -0.45, "vdW-DF2": -0.34}, "agreement": "The 3 functionals agree on the sign. They span 0.19 eV, or 36% of r²SCAN+rVV10's value.", "log10_of_the_desorption_rate_per_s": {"about": "Only an estimate, which takes the binding energy for the barrier. Its prefactor of 1e15 per second is assumed, and could be off by two or three powers of ten. Each 0.1 eV of error in the energy is about another, and r²SCAN+rVV10 mostly binds too strongly, so the true rate is probably higher, and may lie outside the range. A reaction may come first.", "150 °C": {"r²SCAN+rVV10": 9, "range_over_the_functionals": [9, 11]}, "300 °C": {"r²SCAN+rVV10": 10, "range_over_the_functionals": [10, 12]}}, "in_r²SCAN+rVV10": {"geometry": {"about": "A bond here is a distance within 0.4 Å of the sum of two covalent radii, or 0.3 Å with H, and a partial one within about 0.7 Å.", "binding": "Its H is near enough to the surface's Ti for a long or partial bond.", "bonds_to_the_surface": {"adsorbate H (which had bonds to 1 B) to surface Ti (which had 5 N among its neighbours)": {"ang": [2.25], "bond_index_ICOBI": [0.05]}}, "height_of_its_lowest_B_over_the_outermost_N_and_Ti_ang": 2.92, "its_most_changed_bonds_free_and_adsorbed_ang": {"B–H": [[1.188, 1.202], [1.188, 1.202], [1.313, 1.324], [1.313, 1.324]]}, "largest_move_in_the_slab_but_for_H_ang": {"Ti": 0.04}, "shortest_distance_to_its_periodic_images_ang": 7.67}, "parts_of_the_energy_eV": {"straining_the_slab": 0.04, "straining_the_adsorbate": 0.02, "joining_the_two_in_those_shapes": -0.59}, "rVV10's_term_within_the_whole_eV": -0.25, "bader_charges_e": {"net_on_the_adsorbate's_atoms": -0.14, "at_its_closest_bonds_before_and_after": {"adsorbate H (which had bonds to 1 B)": [-0.61, -0.65], "surface Ti (which had 5 N among its neighbours)": [1.84, 1.83]}}, "dipole_of_the_free_adsorbate_debye": 0.0, "work_function_clean_and_covered_eV": [2.78, 2.78], "d_band_centre_of_the_clean_site_from_the_fermi_level_eV": {"Ti": 0.83}, "structure": {"about": "In Å, from the slab's nearest atom, with z along the outward normal.", "cell_ang": [[10.77, 0.0, 0.0], [0.0, 10.77, 0.0], [0.0, 0.0, 27.0]], "adsorbate": ["B -0.37 1.29 2.88", "H 0.55 1.42 3.63", "H -0.25 0.17 2.21", "H -0.67 2.20 2.15", "B -1.34 -0.16 2.88", "H -2.29 -0.23 2.15", "H -1.45 0.96 3.57", "H -1.10 -1.05 3.62"], "nearest_atoms_of_the_slab": ["N 0.00 0.00 0.00", "Ti -2.09 -0.41 -0.09", "Ti -0.42 2.08 -0.09", "N -2.50 1.67 0.01", "N -4.16 -0.82 0.03", "N -0.84 4.16 0.03", "N -1.67 -2.49 0.03", "N 1.66 2.50 0.03", "Ti 0.40 -2.07 -0.12", "Ti 2.07 0.42 -0.12", "Ti -2.91 3.74 -0.12", "Ti -4.57 1.25 -0.12", "Ti -3.74 -2.90 -0.12", "Ti 1.23 4.56 -0.12"]}}, "as_the_other_functionals_relaxed_it": {"rev-vdW-DF2": {"lattice_longer_by_percent": 0.1, "distance_from_its_H_to_Ti_ang": 2.27}, "vdW-DF2": {"lattice_longer_by_percent": 2.5, "distance_from_its_H_to_Ti_ang": 2.46}}, "orbital_levels_from_the_vacuum_eV": {"about": "An empty level within 1.2 eV of the vacuum is left out.", "r²SCAN+rVV10": {"free_adsorbate": {"highest_filled": -8.14, "lowest_empty": -1.6}}}, "runs_below": "They are those on the slab with its adsorbate, and any that ran out of memory. The references' had like inputs, and are left out with their warnings. The first steps were stopped after six on purpose, which the DFT code can call a failure.", "run_times": ["relaxations with a learned potential, and not DFT (112 atoms): 23 s on one shared H100.", "search for poses with the learned potential PET-MAD-S 1.6.0 and D3 (112 atoms): 1,357 s on 16 vCPUs (AMD EPYC).", "r²SCAN+rVV10 first steps from several poses in the DFT code, 3 runs (112 atoms): 690 to 2,136 s each on 8 vCPUs (AMD EPYC, Intel Xeon).", "r²SCAN+rVV10 relaxation, 3 runs (112 atoms): 272 to 649 s each on 8 vCPUs (AMD EPYC, Intel Xeon).", "run in the DFT code that needed more memory, 2 runs: 362 to 557 s each on 8 vCPUs (AMD EPYC).", "r²SCAN+rVV10 single point (112 atoms): 819 s on 16 vCPUs (AMD EPYC).", "rev-vdW-DF2 relaxation (112 atoms): 479 s on 8 vCPUs (Intel Xeon).", "rev-vdW-DF2 single point (112 atoms): 99 s on 16 vCPUs (AMD EPYC).", "vdW-DF2 relaxation (112 atoms): 539 s on 8 vCPUs (Intel Xeon).", "vdW-DF2 single point (112 atoms): 124 s on 16 vCPUs (AMD EPYC)."]}